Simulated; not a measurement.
{"formula": "Ca3AuGa3Sn2", "space_group": "P-62m", "property": "Mössbauer parameters", "of": {"nucleus": "197Au"}, "method": {"name": "r²SCAN", "program": "dft", "known_error": "Those of linear gold(I) were 11 to 38% too small, and those of square-planar gold(III) up to 1.9 mm/s off, most of all where the measured one is near zero."}, "notes": ["Spin–orbit coupling is left out, which can move the gradients at and beside Au and Sn. In our tests it moved some heavy elements' by next to nothing, and Bi's in Bi₂Se₃ by over half.", "The line was fitted to shifts from −1.47 to +2.45 mm/s, so one outside that range may be further off."], "structure": {"cell": {"a": 7.323, "c": 4.501}, "sites": [["Ca", "3f", 0.4084, 0, 0], ["Au", "1a", 0, 0, 0], ["Ga", "3g", 0.77, 0, 0.5], ["Sn", "2d", "1/3", "2/3", 0.5]], "relaxed_in": "r²SCAN", "starting_structure": "a calculated one from the Alexandria database"}, "values": {"sites": {"Au": {"isomer_shift_mm_per_s": null, "quadrupole_splitting_mm_per_s": -0.52, "Vzz_1e21_V_per_m2": -4.87, "asymmetry": 0, "Vzz_axis": "along c"}}}, "ground_state": {"method": "r²SCAN", "program": "dft", "energy_above_hull_meV_per_atom": 64, "magnetic_order": "none"}, "notes_on_the_results": {"notes": ["The parameters are for atoms at rest. Velocities are for the γ ray of 77.3 keV. The splitting has the sign of eQVzz, for the ground level's tabulated quadrupole moment Q of +547 mb (Stone, IAEA, INDC(NDS)-0833, 2021).", "At Au the isomer shift comes out as +3.59 mm/s.", "By Löwdin's projections in the DFT code, Au's d orbitals hold 9.55 electrons, and dxy + dx²−y² − (dxz + dyz)/2 − dz² is +0.07, with z along the axis of Vzz. These counts move charge from anions to cations, so they compare only between sites with like neighbours, and to about 0.03 electron. A positive imbalance makes Vzz more positive, but uneven p orbitals, which aren't counted, often outweigh it.", "The isomer shift is against a source in Pt, from the density at the nucleus by a straight line that is fitted to the measured shifts of 12 sites. It misses those by nearly a fifth of their range, so the shift isn't given as a value."]}, "run_times": {"this_property": ["r²SCAN single point with electric field gradients (9 atoms, 2,178 k-points): 60 s on 4 vCPUs (Intel Xeon).", "r²SCAN single point with electric field gradients on a coarser k-mesh as a check (9 atoms, 1,134 k-points): 30 s on 4 vCPUs (Intel Xeon).", "r²SCAN single point (9 atoms, 539 k-points): 31 s on 4 vCPUs (AMD EPYC).", "Together these used 8.1 vCPU-minutes."]}}